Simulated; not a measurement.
{"formula": "Rb2LiRhF6", "space_group": "R-3m", "property": "band gap", "method": {"name": "HSE06, without phonons or spin–orbit coupling, but for the values that name the coupling", "program": "dft", "known_error": "In our tests on 13 compounds of Ru, Rh or Os without moments, to which it gave under 2.3 eV, HSE06's gap was always wider than the measured one, by 0.35 eV on average."}, "notes": ["If this gap lies between the filled and the empty d levels of Rh, excitations within that shell can absorb light far below it.", "The change that spin–orbit coupling makes to the gap is from HSE06 made self-consistent with it.", "Coordinates of k are in the reciprocal axes of the conventional cell."], "values": {"band_gap_eV": 4.49, "gap_type": "direct", "valence_top_at": "zone-boundary point k = (0, 0.5, 1)", "conduction_bottom_at": "zone-boundary point k = (0, 0.5, 1)", "least_direct_gap_eV": 4.49, "band_gap_with_spin_orbit_eV": 4.38, "least_direct_gap_with_spin_orbit_eV": 4.38}, "structure": {"cell": {"a": 5.874, "c": 28.83}, "sites": [["Rb", "6c", 0, 0, 0.1273], ["Rb", "6c", 0, 0, 0.2856], ["Li", "6c", 0, 0, 0.4053], ["Rh", "3a", 0, 0, 0], ["Rh", "3b", 0, 0, 0.5], ["F", "18h", 0.1517, 0.8483, 0.457], ["F", "18h", 0.1618, 0.8382, 0.039]], "relaxed_in": "r²SCAN", "starting_structure": "a guess, made by putting other elements into another crystal's structure, and relaxing or resizing it with learned potentials"}, "ground_state": {"method": "r²SCAN", "program": "dft", "energy_above_hull_meV_per_atom": 0, "band_gap_eV": 2.6, "magnetic_order": "none"}, "run_times": {"this_property": ["HSE06 single point (20 atoms, 32 k-points): 7 s on 16 vCPUs (AMD EPYC).", "r²SCAN+SOC single point with band energies (20 atoms, 25 k-points, with a search for the band edges over many further k-points): 13 s on 16 vCPUs (Intel Xeon).", "HSE06+SOC single point with band energies (20 atoms, 32 k-points, bands at 1 k-point): 2.3 min on 32 vCPUs (Intel Xeon).", "Together these used 79 vCPU-minutes."]}}